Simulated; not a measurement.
{"formula": "ScHfIn2", "space_group": "P4/mmm", "property": "electric field gradients and quadrupole couplings", "method": {"name": "r²SCAN", "program": "dft", "known_error": "In our tests on 74 crystals, none a known magnet or with a U, 83 quadrupole couplings lay typically 10% from the measured ones, but small ones can be far off, and in four salts with nearly degenerate d orbitals Fe's Mössbauer splittings were mostly 1.6 to 3 times too large."}, "notes": ["The gradients are for atoms at rest. Vzz is the tensor's principal value of largest size. A coupling is the size of eQVzz/h, for the isotope's tabulated quadrupole moment Q (Stone, IAEA, INDC(NDS)-0833, 2021).", "Spin–orbit coupling is left out, which can move the gradients at and beside Hf and In. In our tests it moved some heavy elements' by next to nothing, and Bi's in Bi₂Se₃ by over half.", "The gradients are those of the magnetic state, whose order, uneven filling of the orbitals or slight distortion can give a site a gradient or an asymmetry that the structure's symmetry forbids. Where it makes a site's atoms differ, the largest is given. An NQR line leaves out the hyperfine field of that order, which would split it.", "The remaining notes are on the crystal's structure and ground state.", "r²SCAN can give a metal moments that are too large, or that the real one lacks, and can choose the wrong order."], "caution": "Some of these results are doubtful; see the notes after them.", "structure": {"cell": {"a": 3.136, "c": 8.844}, "sites": [["Sc", "1a", 0, 0, 0], ["Hf", "1b", 0, 0, 0.5], ["In", "2h", 0.5, 0.5, 0.2515]], "relaxed_in": "r²SCAN", "starting_structure": "a calculated one from the Alexandria database"}, "values": {"sites": {"Sc": {"Vzz_1e21_V_per_m2": 1.25, "asymmetry": 0.0, "isotope": "45Sc", "quadrupole_coupling_size_MHz": 6.65, "highest_NQR_line_MHz": 1.42}, "Hf": {"Vzz_1e21_V_per_m2": 15.1, "asymmetry": 0.0, "isotope": "177Hf", "quadrupole_coupling_size_MHz": 1227, "highest_NQR_line_MHz": 263}, "In": {"Vzz_1e21_V_per_m2": -14.0, "asymmetry": 0.0, "Vzz_axis": "along c", "isotope": "115In", "quadrupole_coupling_size_MHz": 261, "highest_NQR_line_MHz": 43.5}}}, "ground_state": {"method": "r²SCAN", "program": "dft", "energy_above_hull_meV_per_atom": 1, "magnetic_order": "antiferromagnetic", "kind_of_order_is_decided_in_this_method": false}, "notes_on_the_results": {"notes": ["By Löwdin's projections, In's p orbital along the axis of Vzz holds 1.00 electrons, and the two across it 0.74 each on average. These counts move charge from anions to cations, so they compare only between sites with like neighbours, and to about 0.03 electron. In our tests such counts followed large changes of a gradient, but not always those of about 10%.", "At Sc and Hf, a coarser mesh of k-points may change the gradient by up to a quarter, or by 0.04 × 10²¹ V/m² where it is small.", "The remaining notes are on the crystal's structure and ground state.", "The magnetic order is undecided, since the lowest states are too close to rank with confidence."]}, "run_times": {"this_property": ["r²SCAN single point with electric field gradients, 2 runs (8 atoms, spin-polarised): 35 s (1,176 k-points) and 76 s (2,352 k-points) on 16 vCPUs (AMD EPYC).", "r²SCAN single point (8 atoms, 1,350 k-points, spin-polarised): 63 s on 16 vCPUs (AMD EPYC).", "Together these used 46 vCPU-minutes."]}}